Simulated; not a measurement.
{"formula": "NiRuIr2", "space_group": "P4/mmm", "property": "magnetic ground state among collinear orders", "method": {"name": "r²SCAN", "program": "dft", "known_error": "On metals of V to Ni other than oxides and halides in our tests, it told rightly whether a magnet has a net moment or is an antiferromagnet in 82 of 96, made strong magnets' net moments 14% too large on average, and gave moments to 13 of 22 that have no magnetic order. Its competing phases and elements may have used any of our builds. Put on one zero, their energies agreed within 0.13 meV per atom in nine of ten, but about one magnetic run in fifty ended in another state."}, "notes": ["The moments are spins alone, and a site's is that within a sphere whose radius is about 0.4 of its atom's shortest bond.", "The values with spin–orbit coupling rest on a further run, with no atom moved and the spins started along c. All the others leave it out.", "Moments that are too large can reverse the polarisation's sign, as they do in iron.", "In our tests r²SCAN made most magnetic metals' net moments too large, a few by over half. A weak moment can be several times too large, and even a large one may not be real."], "caution": "Some of these results are doubtful; see the notes after them.", "structure": {"cell": {"a": 2.687, "c": 7.301}, "sites": [["Ni", "1a", 0, 0, 0], ["Ru", "1b", 0, 0, 0.5], ["Ir", "2h", 0.5, 0.5, 0.2432]], "relaxed_in": "r²SCAN", "starting_structure": "a calculated one from the Alexandria database"}, "values": {"magnetic_order": "ferromagnetic", "kind_of_order_is_decided_in_this_method": true, "net_moment_μB_per_formula_unit": 0.73, "magnetisation_T": 0.16, "site_moments_μB": {"Ni": 0.56, "Ru": -0.08, "Ir": 0.13}, "spin_polarisation_at_fermi_level_percent": -24, "with_spin_orbit": {"sizes_of_spin_moments_μB": {"Ni": 0.51}, "net_spin_moment_μB_per_formula_unit": 0.66}, "without_it_on_the_same_k_points": {"sizes_of_spin_moments_μB": {"Ni": 0.58}, "net_spin_moment_μB_per_formula_unit": 0.75}, "list_of_orders": [{"order": "parallel spins", "energy_meV_per_magnetic_atom": 0}, {"order": "spins opposed in all of the Ni–Ni pairs at 7.29 Å (0.2 μB on Ni)", "energy_meV_per_magnetic_atom": 1.5}, {"order": "no moments", "energy_meV_per_magnetic_atom": 16.1}]}, "ground_state": {"method": "r²SCAN", "program": "dft", "energy_above_hull_meV_per_atom": 40}, "notes_on_the_results": {"notes": ["By their coarse meshes of k-points, the list's energies can be several meV off.", "The polarisation is averaged over about 0.1 eV, and is negative since it favours the minority spin.", "This is the lowest state found from ten collinear starts. The list's distances and energies, per Ni, are from rougher runs with fewer k-points, on the structure relaxed from parallel spins. With the two compared states relaxed and with the full k-points, the best other state lies 6.7 meV per Ni higher."]}}